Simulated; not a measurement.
{"formula": "CaV2O6", "space_group": "C222", "property": "orbital make-up of the electronic states", "method": {"name": "r²SCAN, with Löwdin's projections of the states", "program": "our DFT code", "known_error": "In our tests on 61 crystals, our DFT code and VASP agreed within 0.05 eV on a centre and 1 point on a share nine times in ten, but another choice of orbitals often changes a share by 10 to 60% of itself, and typically moves a centre by 0.1 eV, or by 0.3 for an early metal's d and 0.7 for a metal's p."}, "notes": ["Our DFT code projects the states on free atoms' orbitals, made orthogonal by Löwdin's method, and our own script averages over energy, so counts and shares are approximate.", "A shell's centre is the mean energy of the middle 80% of its filled states, over all its element's atoms, and its marks are the means around their 10% and 90% points. Its count includes its share of the bonds, so a formally empty shell has one too.", "What a shell has below the lowest energy that is counted, as in the 2s bands of N, O and F, is left out, so its count can be short.", "Energies are from the valence-band top, and states are counted down to −12 eV. A shell may have gaps between its marks, so its centre is a mean and needn't be a level. Weight in a distant band can pull a mark far out, and the centre too.", "The shares of the highest filled and the lowest empty state are means over any states that are degenerate with them. Those within 0.3 eV can differ, since a flatter band nearby can outweigh that state.", "The rest of the states lies in shells that aren't named, such as most elements' outer s, or in no orbital, as between the atoms. Most metals' empty p shells aren't projected on, so their neighbours' counts and shares take in part of that weight.", "The empty d shell of Ca is projected on for the shares, and not for the counts.", "The d shell of Ca is wide enough to take in part of the neighbours' states, so its weight in the filled states can be too high.", "The remaining notes are on the crystal's structure and ground state.", "In our tests on thirteen oxides of pentavalent V, the gap in r²SCAN was from 13% narrower than the measured one to 30% wider, and more often wider."], "values": {"filled_shells": {"V 3d": {"electrons_per_atom": 2.9, "centre_eV": -3.16, "lower_mark_eV": -4.4, "upper_mark_eV": -1.6}, "O 2p": {"electrons_per_atom": 4.8, "centre_eV": -2.15, "lower_mark_eV": -4.0, "upper_mark_eV": -0.5}}, "shares_within_0.3_eV_of_the_valence_band_top_percent": {"O 2p": 95, "V 3d": 3, "Ca 3d": 1, "the rest": 2}, "shares_within_0.3_eV_of_the_conduction_band_bottom_percent": {"V 3d": 77, "O 2p": 17, "Ca 3d": 2, "the rest": 4}, "shares_of_the_highest_filled_state_percent": {"O 2p": 96, "V 3d": 2, "Ca 3d": 1, "the rest": 1}, "shares_of_the_lowest_empty_state_percent": {"V 3d": 80, "O 2p": 14, "Ca 3d": 2, "the rest": 4}}, "structure": {"cell": {"a": 7.894, "b": 12.336, "c": 7.554}, "sites": [["Ca", "2a", 0, 0, 0], ["Ca", "4h", 0, 0.2094, 0.5], ["V", "4k", 0.25, 0.25, 0.9174], ["V", "8l", 0.197, 0.4356, 0.2547], ["O", "4j", 0, 0.5, 0.2295], ["O", "8l", 0.0798, 0.2561, 0.7929], ["O", "8l", 0.1575, 0.0284, 0.7213], ["O", "8l", 0.2059, 0.352, 0.4263], ["O", "8l", 0.2315, 0.1304, 0.0548]], "relaxed_in": "r²SCAN", "starting_structure": "a guess, made by putting other elements into another crystal's structure, and relaxing or resizing it with learned potentials"}, "ground_state": {"method": "r²SCAN", "program": "our DFT code", "energy_above_hull_meV_per_atom": 40, "magnetic_order": "none"}, "notes_on_the_results": {"notes": ["The remaining notes are on the crystal's structure and ground state.", "The crystal lies 40 meV per atom above another structure of this formula, one from the Materials Project in space group C2/m."]}, "run_times": {"this_property": ["Our DFT code, r²SCAN single point with density of states, 2 runs (27 atoms, 4×4×4 k-mesh, 648-point k-mesh for the density of states): 89 to 93 s each on 16 vCPUs (AMD EPYC).", "Of these, the runs added for the analysis of the shells (methods run: r²SCAN) used 24 vCPU-minutes.", "Of these, the runs added for the analysis of the band edges (methods run: r²SCAN) used 25 vCPU-minutes.", "A calculation may also rest on runs that weren't added for it."]}}